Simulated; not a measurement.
{"formula": "MnNiSi", "space_group": "Pnma", "property": "relaxed structure and formation energy", "method": {"name": "r²SCAN", "program": "dft", "known_error": "On magnetic metals in our tests, it missed measured formation enthalpies by 0.08 eV per atom and volumes by 2% on average."}, "notes": ["A learned potential took the relaxation's first steps, and DFT finished it. No distortion of lower symmetry was looked for, except any that an order of spins or orbitals brings, so the crystal may be unstable against one.", "The hull is built from a list of measured and predicted phases of these elements, in the same method. Most of those were relaxed by a learned potential and then loosely by DFT, which in a few left the potential's cell as it was.", "In our tests the cohesive energies of 22 transition metals missed by 0.4 eV per atom on average, and a compound carries its elements' errors in proportion.", "The states at the Fermi level are averaged over about 0.1 eV.", "The formation energy is relative to antiferromagnetic δ-Mn (lower in r²SCAN than its usual form), ferromagnetic fcc Ni and diamond Si.", "r²SCAN can give a metal moments that are too large, or that the real one lacks, and can choose the wrong order.", "r²SCAN's large moments on Mn made several metals' volumes over 5% too large in our tests."], "values": {"formation_energy_eV_per_atom": -0.529, "energy_above_hull_meV_per_atom": 0, "cohesive_energy_eV_per_atom": 4.71, "band_gap_eV": 0.0, "states_at_fermi_level_per_eV_per_atom": 0.24, "unenhanced_sommerfeld_coefficient_mJ_per_K2_per_mol_of_atoms": 0.57, "density_g_per_cm3": 6.55, "volume_Å3_per_atom": 11.97, "magnetic_order": "ferromagnetic", "kind_of_order_is_decided_in_this_method": true, "net_moment_μB_per_formula_unit": 3.05, "dimensions_of_bonding": 3, "is_polar": false, "nearest_neighbours_Å": {"Ni–Si": 2.25, "Mn–Si": 2.48}, "neighbours": {"Mn": "5 Si (1 at 2.48, 2 at 2.49 and 2 at 2.55 Å), 6 Ni (4 at 2.74, 1 at 2.75 and 1 at 2.80 Å) and 2 Mn at 2.96 Å", "Ni": "4 Si (1 at 2.25, 2 at 2.26 and 1 at 2.29 Å), 2 Ni at 2.57 Å and 6 Mn (4 at 2.74, 1 at 2.75 and 1 at 2.80 Å) [distorted cuboctahedron]", "Si": "4 Ni (1 at 2.25, 2 at 2.26 and 1 at 2.29 Å) and 5 Mn (1 at 2.48, 2 at 2.49 and 2 at 2.55 Å)"}, "shortest_distances_of_other_pairs_Å": {"Si–Si": 3.4}, "lowest_mixture_of_other_formulas": [{"formula": "Mn6Ni16Si7", "space_group": "Fm-3m", "share_of_atoms": 0.46, "formation_energy_eV_per_atom": -0.518, "structure_is_from": "the Materials Project"}, {"formula": "Mn5Si3", "space_group": "P6_3/mcm", "share_of_atoms": 0.381, "formation_energy_eV_per_atom": -0.378, "structure_is_from": "the Materials Project"}, {"formula": "NiSi", "space_group": "Pnma", "share_of_atoms": 0.159, "formation_energy_eV_per_atom": -0.475, "structure_is_from": "the Materials Project"}], "energy_above_that_mixture_meV_per_atom": -71}, "measured": ["The measured magnetic order of its Mn atoms is ferromagnetic (quoted by Liu et al., arXiv:1103.1313, 2011).", "The measured net moment is 2.62 μB per formula unit (quoted by Liu et al., Scientific Reports, 2016).", "The measured Curie temperature of its Mn atoms is 622 K (quoted by Liu et al., Scientific Reports, 2016).", "A real order can be non-collinear, or repeat over a longer distance than any of the few arrangements that are calculated.", "A measured moment includes the orbital part, which a calculation without spin–orbit coupling leaves out.", "Measured: saturation moment per atom 0.837 μB (orthorhombic Co2P type, powder, Faraday method).", "Measured: saturation moment per atom 0.8733 μB (saturation magnetization).", "Measured: saturation moment per atom 0.773 μB (300 K, at 20 kOe)."], "structure": {"cell": {"a": 5.933, "b": 3.533, "c": 6.851}, "sites": [["Mn", "4c", 0.0291, 0.25, 0.1714], ["Ni", "4c", 0.1412, 0.25, 0.5602], ["Si", "4c", 0.2629, 0.25, 0.871]], "relaxed_in": "r²SCAN", "before_relaxation": {"source": "a calculated one from the Materials Project", "space_group": "Pnma", "cell": {"a": 5.931, "b": 3.536, "c": 6.849}, "sites": [["Mn", "4c", 0.0291, 0.25, 0.1718], ["Ni", "4c", 0.1416, 0.25, 0.5601], ["Si", "4c", 0.2626, 0.25, 0.8712]]}}, "notes_on_the_results": {"notes": ["Learned potentials relaxed some other structures of this formula and put them higher, and DFT didn't calculate them. The nearest are in space groups F-43m and P6_3/mmc, and are estimated to lie about 200 and 295 meV per atom higher.", "The relaxed crystal is itself among the listed phases, one from the Materials Project, and the Materials Project or the COD lists a sample in its space group.", "Its electrons could fill whole bands, but these overlap the next by at least 0.88 eV."]}, "run_times": {"relaxation_and_ground_state": ["r²SCAN single point (12 atoms, 60 k-points, spin-polarised): 20 s on 4 vCPUs (AMD EPYC).", "r²SCAN single point, 19 runs (spin-polarised): from 11 s (12 atoms, 320 k-points, light settings) to 68 s (24 atoms, 180 k-points, light settings) on 16 vCPUs, summing to 9.1 min.", "r²SCAN relaxation, 3 runs (spin-polarised): from 51 s (12 atoms, 280 k-points, 5 steps) to 6.2 min (24 atoms, 128 k-points, 9 steps) on 16 vCPUs (AMD EPYC), summing to 9.8 min.", "r²SCAN single point with band energies (12 atoms, 600 k-points, bands at 270 k-points, spin-polarised): 58 s on 16 vCPUs (AMD EPYC).", "Together these used 5.3 vCPU-hours."]}}